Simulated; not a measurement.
{"formula": "V2SiO5", "space_group": "Fddd", "property": "band gap and magnetic moments under pressure", "method": {"name": "r²SCAN+U (U = 1 eV on V), from cells of slightly less and more volume with the shape and atoms relaxed, at 0 K", "program": "dft", "known_error": "In our tests of r²SCAN on nine mostly stiff crystals without moments, the gap's dE/d ln V was on average 1.0 eV from the measured one and its dE/dP 7 meV per GPa, though a soft crystal's error per GPa can be many times that, and those tests say nothing of a magnet's slopes."}, "notes": ["The remaining notes are on the crystal's structure and ground state.", "In our tests on oxides, the gap in r²SCAN with a U missed measured ones by 0.5 eV on average, and was about as often too wide as too narrow.", "r²SCAN+U can choose the wrong magnetic order, or give one to a crystal that really has none.", "With a U, an order of the d orbitals can distort a crystal far more than it really does."], "structure": {"origin_choice": 2, "cell": {"a": 7.503, "b": 7.689, "c": 12.448}, "sites": [["V", "16c", 0, 0, 0], ["Si", "8b", 0.125, 0.125, 0.625], ["O", "8a", 0.125, 0.125, 0.125], ["O", "32h", 0.003, 0.0004, 0.3042]], "relaxed_in": "r²SCAN+U (U = 1 eV on V)", "starting_structure": "a calculated one from the Alexandria database"}, "values": {"gap_slope_with_pressure_meV_per_GPa": -6.6, "gap_slope_with_log_volume_eV": 1.29, "least_direct_gap_slope_with_log_volume_eV": 1.11, "log_moment_slope_with_log_volume": 0.29, "hydrostatic_bulk_modulus_GPa": 196}, "ground_state": {"method": "r²SCAN+U", "program": "dft", "energy_above_hull_meV_per_atom": 0, "band_gap_eV": 1.42, "magnetic_order": "antiferromagnetic"}, "notes_on_the_results": {"notes": ["With 2% less and more volume (steps of 0.02 in ln V), and the shape and atoms relaxed, in the same magnetic order, the pressure changes by +4.07 and −3.76 GPa, which is a bulk modulus of 196 GPa. Each 1% of volume changes a by 0.20%, b by 0.27% and c by 0.53%.", "The r²SCAN+U gap changes by −27 meV when squeezed and by +24 meV when stretched, so dE/d ln V is 1.29 eV and dE/dP is −6.6 meV per GPa.", "The least direct gap changes by −23 meV when squeezed and by +21 meV when stretched, so its dE/d ln V is 1.11 eV and its dE/dP is −5.6 meV per GPa.", "The integral of the spin density's size, which is 0.49 μB per atom, changes by −0.58% when squeezed and by +0.58% when stretched, so d ln m/d ln V is 0.29.", "The remaining notes are on the crystal's structure and ground state.", "The crystal's relaxation began in space group I4_1/amd with 16 atoms in the primitive cell, and didn't keep that symmetry."]}, "run_times": {"this_property": ["r²SCAN+U relaxation in a fixed cell, 8 runs (16 atoms, 200 k-points, spin-polarised): from 35 s (1 step) to 2.1 min (3 steps) on 16 vCPUs, summing to 7.9 min.", "r²SCAN+U single point with band energies, 3 runs (16 atoms, 200 k-points, bands at 43 k-points, spin-polarised): 11 to 15 s each on 16 vCPUs (AMD EPYC), summing to 39 s.", "Together these used 2.3 vCPU-hours."]}}